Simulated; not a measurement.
{"series": "A film of a wurtzite-type crystal (0001), 8 cation planes thick, at the polar bulk's lattice, between V-ended VN(111) electrodes", "what_changes": "the film", "about": "These values are gathered from the members' own records, and the series may have further members that aren't given here. A pair of members is compared in the methods that have both. The methods disagree on it if two put it in opposite orders, each by more than any stated margin, and it's otherwise too close to tell if one is within that margin. Signs are counted likewise. A percentage is null where the mean size is within the margin. Agreement between methods doesn't show that they're right.", "quantities": [{"quantity": "the electron barrier at the top electrode, with the polarisation pointing towards it, with HSE06's band edges, in eV", "methods_and_checks": ["Each is a shorted, periodic stack at 0 K, relaxed in r²SCAN+rVV10 in VASP from one domain, with interfaces that the learned potential PET-MAD proposed. The other methods are single points on that structure. The electrodes are strained onto the film, by amounts and in cells that can differ between members. An alloy is one ordered arrangement. A stack with an electrode of pure Fe, Co or Ni has collinear spin, and any other has no spin, even if it's magnetic. A barrier is the distance from the Fermi level to the film's band edge, extrapolated to its outermost cations along the straight line of the electrostatic potential at its middle's atoms, whose slope is the field. In a polar (001) fluorite that line is fitted with a tail from each face, which falls to 31% a plane, so its field is the one that the middle would have without the faces' distortions. The values with HSE06's edges are r²SCAN+rVV10's, moved by HSE06's shift of the edge in the film's bulk, so for one bulk their changes are r²SCAN+rVV10's own. These ideal interfaces miss our marks against measured ones, which are rough, oxidised and full of defects. Our 52 barriers with HSE06's edges are a mean of 0.6 eV (28%) off, counting three that we couldn't calculate as wholly wrong, and their changes between electrodes 0.47 eV (94%), with 71% of signs right. In GaN the Fermi level always came out too near the valence band, by up to 1.2 eV. In our own tests, HSE06 in the whole stack differed from its edges alone by a mean of 0.15 eV, and by up to 0.7 (25%). An electrode twice as thick moved two stacks' barriers by up to 0.07 eV (3%), and Quantum ESPRESSO matched VASP's PBEsol barriers to a mean of 0.01 eV (under 1%). Faces of nearly the same energy can have very different barriers, and the search can miss a lower one. Between HfO₂, Hf₀.₅Zr₀.₅O₂ and ZrO₂ on one electrode, beyond the usual shift between those films, 30% of the barriers differed by over 0.25 eV (14% of their mean), and the worst by 2.5 eV, which can reverse the change on switching. So such a difference may come from the face that was found, and not from the film or electrode."], "members": [{"member": "AlN", "note": "Its cell has 58 Å², with an electrode strained by up to 6%. It has doubts on a distorted electrode and spin.", "HSE06's edges on r²SCAN+rVV10's line-up": 3.08}, {"member": "Al₀.₆₇Sc₀.₃₃N", "note": "Its cell has 28 Å², with an electrode strained by up to 3%. It has doubts on a distorted electrode and spin.", "HSE06's edges on r²SCAN+rVV10's line-up": 1.91}, {"member": "Al₀.₈₆B₀.₁₄N", "note": "Its cell has 56 Å², with an electrode strained by up to 5%. The film is reconstructed at the face that the polarisation points towards, which can move a barrier by several tenths of an eV. It has doubts on spin. ", "HSE06's edges on r²SCAN+rVV10's line-up": 2.56}, {"member": "Al₀.₈₆Sc₀.₁₄N", "note": "Its cell has 61 Å², with an electrode strained by up to 4%. It has doubts on spin.", "HSE06's edges on r²SCAN+rVV10's line-up": 2.43}, {"member": "GaN", "note": "Its cell has 61 Å², with an electrode strained by up to 3%. The film is reconstructed at the face that the polarisation points towards, which can move a barrier by several tenths of an eV. ", "HSE06's edges on r²SCAN+rVV10's line-up": 1.85}, {"member": "Ga₀.₆₇Sc₀.₃₃N", "note": "Its cell has 28 Å², with an electrode strained by up to 1%. The film is reconstructed at the face that the polarisation points towards, which can move a barrier by several tenths of an eV. It has doubts on a rough line-up. ", "HSE06's edges on r²SCAN+rVV10's line-up": 1.54}, {"member": "ZnO", "note": "Its cell has 27 Å², with an electrode strained by up to 4%. The film is reconstructed at the face that the polarisation points towards, which can move a barrier by several tenths of an eV. It has doubts on a distorted electrode. ", "HSE06's edges on r²SCAN+rVV10's line-up": 0.67}, {"member": "Zn₀.₆₇Mg₀.₃₃O", "note": "Its cell has 27 Å², with an electrode strained by up to 3%. The film is reconstructed at the face that the polarisation points towards, which can move a barrier by several tenths of an eV. It has doubts on a distorted electrode and the k-mesh. ", "HSE06's edges on r²SCAN+rVV10's line-up": 0.94}]}, {"quantity": "the electron barrier at the top electrode, with the polarisation pointing towards it, in eV", "methods_and_checks": ["Each is a shorted, periodic stack at 0 K, relaxed in r²SCAN+rVV10 in VASP from one domain, with interfaces that the learned potential PET-MAD proposed. The other methods are single points on that structure. The electrodes are strained onto the film, by amounts and in cells that can differ between members. An alloy is one ordered arrangement. A stack with an electrode of pure Fe, Co or Ni has collinear spin, and any other has no spin, even if it's magnetic. A barrier is the distance from the Fermi level to the film's band edge, extrapolated to its outermost cations along the straight line of the electrostatic potential at its middle's atoms, whose slope is the field. In a polar (001) fluorite that line is fitted with a tail from each face, which falls to 31% a plane, so its field is the one that the middle would have without the faces' distortions. These ideal interfaces miss our marks against measured ones, which are rough, oxidised and full of defects. Our 52 barriers with HSE06's edges are a mean of 0.6 eV (28%) off, counting three that we couldn't calculate as wholly wrong, and their changes between electrodes 0.47 eV (94%), with 71% of signs right. In GaN the Fermi level always came out too near the valence band, by up to 1.2 eV. In our own tests, HSE06 in the whole stack differed from its edges alone by a mean of 0.15 eV, and by up to 0.7 (25%). An electrode twice as thick moved two stacks' barriers by up to 0.07 eV (3%), and Quantum ESPRESSO matched VASP's PBEsol barriers to a mean of 0.01 eV (under 1%). Faces of nearly the same energy can have very different barriers, and the search can miss a lower one. Between HfO₂, Hf₀.₅Zr₀.₅O₂ and ZrO₂ on one electrode, beyond the usual shift between those films, 30% of the barriers differed by over 0.25 eV (14% of their mean), and the worst by 2.5 eV, which can reverse the change on switching. So such a difference may come from the face that was found, and not from the film or electrode."], "members": [{"member": "AlN", "note": "Its cell has 58 Å², with an electrode strained by up to 6%. It has doubts on a distorted electrode and spin.", "r²SCAN+rVV10": 2.99, "PBEsol": 2.51, "LDA": 2.59, "RPBE": 2.6}, {"member": "Al₀.₆₇Sc₀.₃₃N", "note": "Its cell has 28 Å², with an electrode strained by up to 3%. It has doubts on a distorted electrode and spin.", "r²SCAN+rVV10": 1.58, "PBEsol": 1.28, "LDA": 1.23, "RPBE": 1.4}, {"member": "Al₀.₈₆B₀.₁₄N", "note": "Its cell has 56 Å², with an electrode strained by up to 5%. The film is reconstructed at the face that the polarisation points towards, which can move a barrier by several tenths of an eV. It has doubts on spin. ", "r²SCAN+rVV10": 2.44, "PBEsol": 2.05, "LDA": 2.13, "RPBE": 2.11}, {"member": "Al₀.₈₆Sc₀.₁₄N", "note": "Its cell has 61 Å², with an electrode strained by up to 4%. It has doubts on spin.", "r²SCAN+rVV10": 2.1, "PBEsol": 1.78, "LDA": 1.72, "RPBE": 1.89}, {"member": "GaN", "note": "Its cell has 61 Å², with an electrode strained by up to 3%. The film is reconstructed at the face that the polarisation points towards, which can move a barrier by several tenths of an eV. ", "r²SCAN+rVV10": 1.48, "PBEsol": 1.19, "LDA": 1.25, "RPBE": 1.26}, {"member": "Ga₀.₆₇Sc₀.₃₃N", "note": "Its cell has 28 Å², with an electrode strained by up to 1%. The film is reconstructed at the face that the polarisation points towards, which can move a barrier by several tenths of an eV. It has doubts on a rough line-up. ", "r²SCAN+rVV10": 1.21, "PBEsol": 0.96, "LDA": 1.01, "RPBE": 1.06}, {"member": "ZnO", "note": "Its cell has 27 Å², with an electrode strained by up to 4%. The film is reconstructed at the face that the polarisation points towards, which can move a barrier by several tenths of an eV. It has doubts on a distorted electrode. ", "r²SCAN+rVV10": 0.22, "LDA": -0.13, "RPBE": 0.01}, {"member": "Zn₀.₆₇Mg₀.₃₃O", "note": "Its cell has 27 Å², with an electrode strained by up to 3%. The film is reconstructed at the face that the polarisation points towards, which can move a barrier by several tenths of an eV. It has doubts on a distorted electrode and the k-mesh. ", "r²SCAN+rVV10": 0.55, "RPBE": 0.32}]}, {"quantity": "the electron barrier at the top electrode, with the polarisation pointing away from it, with HSE06's band edges, in eV", "methods_and_checks": ["Each is a shorted, periodic stack at 0 K, relaxed in r²SCAN+rVV10 in VASP from one domain, with interfaces that the learned potential PET-MAD proposed. The other methods are single points on that structure. The electrodes are strained onto the film, by amounts and in cells that can differ between members. An alloy is one ordered arrangement. A stack with an electrode of pure Fe, Co or Ni has collinear spin, and any other has no spin, even if it's magnetic. A barrier is the distance from the Fermi level to the film's band edge, extrapolated to its outermost cations along the straight line of the electrostatic potential at its middle's atoms, whose slope is the field. In a polar (001) fluorite that line is fitted with a tail from each face, which falls to 31% a plane, so its field is the one that the middle would have without the faces' distortions. The values with HSE06's edges are r²SCAN+rVV10's, moved by HSE06's shift of the edge in the film's bulk, so for one bulk their changes are r²SCAN+rVV10's own. These ideal interfaces miss our marks against measured ones, which are rough, oxidised and full of defects. Our 52 barriers with HSE06's edges are a mean of 0.6 eV (28%) off, counting three that we couldn't calculate as wholly wrong, and their changes between electrodes 0.47 eV (94%), with 71% of signs right. In GaN the Fermi level always came out too near the valence band, by up to 1.2 eV. In our own tests, HSE06 in the whole stack differed from its edges alone by a mean of 0.15 eV, and by up to 0.7 (25%). An electrode twice as thick moved two stacks' barriers by up to 0.07 eV (3%), and Quantum ESPRESSO matched VASP's PBEsol barriers to a mean of 0.01 eV (under 1%). Faces of nearly the same energy can have very different barriers, and the search can miss a lower one. Between HfO₂, Hf₀.₅Zr₀.₅O₂ and ZrO₂ on one electrode, beyond the usual shift between those films, 30% of the barriers differed by over 0.25 eV (14% of their mean), and the worst by 2.5 eV, which can reverse the change on switching. So such a difference may come from the face that was found, and not from the film or electrode."], "members": [{"member": "AlN", "note": "Its cell has 58 Å², with an electrode strained by up to 6%. It has doubts on a distorted electrode and spin.", "HSE06's edges on r²SCAN+rVV10's line-up": 1.72}, {"member": "Al₀.₆₇Sc₀.₃₃N", "note": "Its cell has 28 Å², with an electrode strained by up to 3%. It has doubts on a distorted electrode and spin.", "HSE06's edges on r²SCAN+rVV10's line-up": 1.11}, {"member": "Al₀.₈₆B₀.₁₄N", "note": "Its cell has 56 Å², with an electrode strained by up to 5%. The film is reconstructed at the face that the polarisation points towards, which can move a barrier by several tenths of an eV. It has doubts on spin. ", "HSE06's edges on r²SCAN+rVV10's line-up": 2.28}, {"member": "Al₀.₈₆Sc₀.₁₄N", "note": "Its cell has 61 Å², with an electrode strained by up to 4%. It has doubts on spin.", "HSE06's edges on r²SCAN+rVV10's line-up": 1.46}, {"member": "GaN", "note": "Its cell has 61 Å², with an electrode strained by up to 3%. The film is reconstructed at the face that the polarisation points towards, which can move a barrier by several tenths of an eV. ", "HSE06's edges on r²SCAN+rVV10's line-up": -0.37}, {"member": "Ga₀.₆₇Sc₀.₃₃N", "note": "Its cell has 28 Å², with an electrode strained by up to 1%. The film is reconstructed at the face that the polarisation points towards, which can move a barrier by several tenths of an eV. It has doubts on a rough line-up. ", "HSE06's edges on r²SCAN+rVV10's line-up": 1.49}, {"member": "ZnO", "note": "Its cell has 27 Å², with an electrode strained by up to 4%. The film is reconstructed at the face that the polarisation points towards, which can move a barrier by several tenths of an eV. It has doubts on a distorted electrode. ", "HSE06's edges on r²SCAN+rVV10's line-up": -0.6}, {"member": "Zn₀.₆₇Mg₀.₃₃O", "note": "Its cell has 27 Å², with an electrode strained by up to 3%. The film is reconstructed at the face that the polarisation points towards, which can move a barrier by several tenths of an eV. It has doubts on a distorted electrode and the k-mesh. ", "HSE06's edges on r²SCAN+rVV10's line-up": -0.86}]}, {"quantity": "the electron barrier at the top electrode, with the polarisation pointing away from it, in eV", "methods_and_checks": ["Each is a shorted, periodic stack at 0 K, relaxed in r²SCAN+rVV10 in VASP from one domain, with interfaces that the learned potential PET-MAD proposed. The other methods are single points on that structure. The electrodes are strained onto the film, by amounts and in cells that can differ between members. An alloy is one ordered arrangement. A stack with an electrode of pure Fe, Co or Ni has collinear spin, and any other has no spin, even if it's magnetic. A barrier is the distance from the Fermi level to the film's band edge, extrapolated to its outermost cations along the straight line of the electrostatic potential at its middle's atoms, whose slope is the field. In a polar (001) fluorite that line is fitted with a tail from each face, which falls to 31% a plane, so its field is the one that the middle would have without the faces' distortions. These ideal interfaces miss our marks against measured ones, which are rough, oxidised and full of defects. Our 52 barriers with HSE06's edges are a mean of 0.6 eV (28%) off, counting three that we couldn't calculate as wholly wrong, and their changes between electrodes 0.47 eV (94%), with 71% of signs right. In GaN the Fermi level always came out too near the valence band, by up to 1.2 eV. In our own tests, HSE06 in the whole stack differed from its edges alone by a mean of 0.15 eV, and by up to 0.7 (25%). An electrode twice as thick moved two stacks' barriers by up to 0.07 eV (3%), and Quantum ESPRESSO matched VASP's PBEsol barriers to a mean of 0.01 eV (under 1%). Faces of nearly the same energy can have very different barriers, and the search can miss a lower one. Between HfO₂, Hf₀.₅Zr₀.₅O₂ and ZrO₂ on one electrode, beyond the usual shift between those films, 30% of the barriers differed by over 0.25 eV (14% of their mean), and the worst by 2.5 eV, which can reverse the change on switching. So such a difference may come from the face that was found, and not from the film or electrode."], "members": [{"member": "AlN", "note": "Its cell has 58 Å², with an electrode strained by up to 6%. It has doubts on a distorted electrode and spin.", "r²SCAN+rVV10": 1.62, "PBEsol": 1.29, "LDA": 1.39, "RPBE": 1.33}, {"member": "Al₀.₆₇Sc₀.₃₃N", "note": "Its cell has 28 Å², with an electrode strained by up to 3%. It has doubts on a distorted electrode and spin.", "r²SCAN+rVV10": 0.78, "PBEsol": 0.58, "LDA": 0.56, "RPBE": 0.67}, {"member": "Al₀.₈₆B₀.₁₄N", "note": "Its cell has 56 Å², with an electrode strained by up to 5%. The film is reconstructed at the face that the polarisation points towards, which can move a barrier by several tenths of an eV. It has doubts on spin. ", "r²SCAN+rVV10": 2.16, "PBEsol": 1.84, "LDA": 1.95, "RPBE": 1.88}, {"member": "Al₀.₈₆Sc₀.₁₄N", "note": "Its cell has 61 Å², with an electrode strained by up to 4%. It has doubts on spin.", "r²SCAN+rVV10": 1.13, "PBEsol": 0.94, "LDA": 0.9, "RPBE": 1.01}, {"member": "GaN", "note": "Its cell has 61 Å², with an electrode strained by up to 3%. The film is reconstructed at the face that the polarisation points towards, which can move a barrier by several tenths of an eV. ", "r²SCAN+rVV10": -0.74, "PBEsol": -0.81, "LDA": -0.76, "RPBE": -0.78}, {"member": "Ga₀.₆₇Sc₀.₃₃N", "note": "Its cell has 28 Å², with an electrode strained by up to 1%. The film is reconstructed at the face that the polarisation points towards, which can move a barrier by several tenths of an eV. It has doubts on a rough line-up. ", "r²SCAN+rVV10": 1.17, "PBEsol": 0.94, "LDA": 0.98, "RPBE": 1.04}, {"member": "ZnO", "note": "Its cell has 27 Å², with an electrode strained by up to 4%. The film is reconstructed at the face that the polarisation points towards, which can move a barrier by several tenths of an eV. It has doubts on a distorted electrode. ", "r²SCAN+rVV10": -1.04, "PBEsol": -1.1, "LDA": -1.08, "RPBE": -1.04}, {"member": "Zn₀.₆₇Mg₀.₃₃O", "note": "Its cell has 27 Å², with an electrode strained by up to 3%. The film is reconstructed at the face that the polarisation points towards, which can move a barrier by several tenths of an eV. It has doubts on a distorted electrode and the k-mesh. ", "r²SCAN+rVV10": -1.25, "PBEsol": -1.22, "LDA": -1.2, "RPBE": -1.18}], "agreement": {"margin": 0.05, "all methods": {"on_each_member's_sign": {"agree": 8, "disagree": 0}, "on_each_pair's_order": {"agree": 27, "disagree": 0, "too_close_to_tell": 1}}, "PBEsol against r²SCAN+rVV10": {"on_each_member's_sign": {"agree": 8, "disagree": 0}, "on_each_pair's_order": {"agree": 27, "disagree": 0, "too_close_to_tell": 1}, "mean_difference": -0.171, "mean_absolute_difference_as_percent_of_the_mean_size": 14.5, "mean_absolute_difference_in_changes_between_members_as_percent_of_their_mean_size": 10.0}, "LDA against r²SCAN+rVV10": {"on_each_member's_sign": {"agree": 8, "disagree": 0}, "on_each_pair's_order": {"agree": 27, "disagree": 0, "too_close_to_tell": 1}, "mean_difference": -0.136, "mean_absolute_difference_as_percent_of_the_mean_size": 12.0, "mean_absolute_difference_in_changes_between_members_as_percent_of_their_mean_size": 8.3}, "RPBE against r²SCAN+rVV10": {"on_each_member's_sign": {"agree": 8, "disagree": 0}, "on_each_pair's_order": {"agree": 27, "disagree": 0, "too_close_to_tell": 1}, "mean_difference": -0.113, "mean_absolute_difference_as_percent_of_the_mean_size": 10.5, "mean_absolute_difference_in_changes_between_members_as_percent_of_their_mean_size": 9.7}}}, {"quantity": "the upward polarisation in the film's middle, as a share of the bulk's at the same strain, after relaxing from the upward state", "methods_and_checks": ["Each is a shorted, periodic stack at 0 K, relaxed in r²SCAN+rVV10 in VASP from one domain, with interfaces that the learned potential PET-MAD proposed. The other methods are single points on that structure. The electrodes are strained onto the film, by amounts and in cells that can differ between members. An alloy is one ordered arrangement. A stack with an electrode of pure Fe, Co or Ni has collinear spin, and any other has no spin, even if it's magnetic. The barriers' changes on switching also miss our mark. Eight are a mean of 0.7 eV (130%) from measured ones, which is worse than guessing no change. SrRuO₃'s screening length on BaTiO₃ is 2.1 and 3.4 times two measured ones. An electrode twice as thick moved two stacks' changes by 0.05 eV (14 and 10%). Faces of nearly the same energy can have very different barriers, and the search can miss a lower one. Between HfO₂, Hf₀.₅Zr₀.₅O₂ and ZrO₂ on one electrode, beyond the usual shift between those films, 30% of the barriers differed by over 0.25 eV (14% of their mean), and the worst by 2.5 eV, which can reverse the change on switching. So such a difference may come from the face that was found, and not from the film or electrode."], "members": [{"member": "AlN", "note": "Its cell has 58 Å², with an electrode strained by up to 6%. It has doubts on a distorted electrode and spin.", "r²SCAN+rVV10": 1.02}, {"member": "Al₀.₆₇Sc₀.₃₃N", "note": "Its cell has 28 Å², with an electrode strained by up to 3%. It has doubts on a distorted electrode and spin.", "r²SCAN+rVV10": 1.04}, {"member": "Al₀.₈₆B₀.₁₄N", "note": "Its cell has 56 Å², with an electrode strained by up to 5%. The film is reconstructed at the face that the polarisation points towards, which can move a barrier by several tenths of an eV. It has doubts on spin. ", "r²SCAN+rVV10": 1.01}, {"member": "Al₀.₈₆Sc₀.₁₄N", "note": "Its cell has 61 Å², with an electrode strained by up to 4%. It has doubts on spin.", "r²SCAN+rVV10": 1.03}, {"member": "GaN", "note": "Its cell has 61 Å², with an electrode strained by up to 3%. The film is reconstructed at the face that the polarisation points towards, which can move a barrier by several tenths of an eV. ", "r²SCAN+rVV10": 1.04}, {"member": "Ga₀.₆₇Sc₀.₃₃N", "note": "Its cell has 28 Å², with an electrode strained by up to 1%. The film is reconstructed at the face that the polarisation points towards, which can move a barrier by several tenths of an eV. It has doubts on a rough line-up. ", "r²SCAN+rVV10": 1.02}, {"member": "ZnO", "note": "Its cell has 27 Å², with an electrode strained by up to 4%. The film is reconstructed at the face that the polarisation points towards, which can move a barrier by several tenths of an eV. It has doubts on a distorted electrode. ", "r²SCAN+rVV10": 1.04}, {"member": "Zn₀.₆₇Mg₀.₃₃O", "note": "Its cell has 27 Å², with an electrode strained by up to 3%. The film is reconstructed at the face that the polarisation points towards, which can move a barrier by several tenths of an eV. It has doubts on a distorted electrode and the k-mesh. ", "r²SCAN+rVV10": 1.05}]}, {"quantity": "the top electrode's electron barrier with the polarisation pointing away from it, less that with it pointing towards it, in eV", "methods_and_checks": ["Each is a shorted, periodic stack at 0 K, relaxed in r²SCAN+rVV10 in VASP from one domain, with interfaces that the learned potential PET-MAD proposed. The other methods are single points on that structure. The electrodes are strained onto the film, by amounts and in cells that can differ between members. An alloy is one ordered arrangement. A stack with an electrode of pure Fe, Co or Ni has collinear spin, and any other has no spin, even if it's magnetic. A barrier is the distance from the Fermi level to the film's band edge, extrapolated to its outermost cations along the straight line of the electrostatic potential at its middle's atoms, whose slope is the field. In a polar (001) fluorite that line is fitted with a tail from each face, which falls to 31% a plane, so its field is the one that the middle would have without the faces' distortions. A cubic electrode on a perovskite starts from one registry in both polarities, and otherwise each polarity has its own lowest interfaces. A change in their bonding can outweigh the imperfect screening, and reverse the sign. The barriers' changes on switching also miss our mark. Eight are a mean of 0.7 eV (130%) from measured ones, which is worse than guessing no change. SrRuO₃'s screening length on BaTiO₃ is 2.1 and 3.4 times two measured ones. An electrode twice as thick moved two stacks' changes by 0.05 eV (14 and 10%). Faces of nearly the same energy can have very different barriers, and the search can miss a lower one. Between HfO₂, Hf₀.₅Zr₀.₅O₂ and ZrO₂ on one electrode, beyond the usual shift between those films, 30% of the barriers differed by over 0.25 eV (14% of their mean), and the worst by 2.5 eV, which can reverse the change on switching. So such a difference may come from the face that was found, and not from the film or electrode."], "members": [{"member": "AlN", "note": "Its cell has 58 Å², with an electrode strained by up to 6%. It has doubts on a distorted electrode and spin.", "r²SCAN+rVV10": -1.37, "PBEsol": -1.22, "LDA": -1.2, "RPBE": -1.26}, {"member": "Al₀.₆₇Sc₀.₃₃N", "note": "Its cell has 28 Å², with an electrode strained by up to 3%. It has doubts on a distorted electrode and spin.", "r²SCAN+rVV10": -0.8, "PBEsol": -0.7, "LDA": -0.67, "RPBE": -0.73}, {"member": "Al₀.₈₆B₀.₁₄N", "note": "Its cell has 56 Å², with an electrode strained by up to 5%. The film is reconstructed at the face that the polarisation points towards, which can move a barrier by several tenths of an eV. It has doubts on spin. ", "r²SCAN+rVV10": -0.28, "PBEsol": -0.21, "LDA": -0.18, "RPBE": -0.23}, {"member": "Al₀.₈₆Sc₀.₁₄N", "note": "Its cell has 61 Å², with an electrode strained by up to 4%. It has doubts on spin.", "r²SCAN+rVV10": -0.97, "PBEsol": -0.84, "LDA": -0.82, "RPBE": -0.88}, {"member": "GaN", "note": "Its cell has 61 Å², with an electrode strained by up to 3%. The film is reconstructed at the face that the polarisation points towards, which can move a barrier by several tenths of an eV. ", "r²SCAN+rVV10": -2.22, "PBEsol": -1.99, "LDA": -2.01, "RPBE": -2.05}, {"member": "Ga₀.₆₇Sc₀.₃₃N", "note": "Its cell has 28 Å², with an electrode strained by up to 1%. The film is reconstructed at the face that the polarisation points towards, which can move a barrier by several tenths of an eV. It has doubts on a rough line-up. "}, {"member": "ZnO", "note": "Its cell has 27 Å², with an electrode strained by up to 4%. The film is reconstructed at the face that the polarisation points towards, which can move a barrier by several tenths of an eV. It has doubts on a distorted electrode. ", "r²SCAN+rVV10": -1.27, "PBEsol": -0.95, "LDA": -0.95, "RPBE": -1.05}, {"member": "Zn₀.₆₇Mg₀.₃₃O", "note": "Its cell has 27 Å², with an electrode strained by up to 3%. The film is reconstructed at the face that the polarisation points towards, which can move a barrier by several tenths of an eV. It has doubts on a distorted electrode and the k-mesh. ", "r²SCAN+rVV10": -1.8, "PBEsol": -1.34, "LDA": -1.31, "RPBE": -1.5}]}, {"quantity": "the top electrode's effective screening length, in Å", "methods_and_checks": ["Each is a shorted, periodic stack at 0 K, relaxed in r²SCAN+rVV10 in VASP from one domain, with interfaces that the learned potential PET-MAD proposed. The other methods are single points on that structure. The electrodes are strained onto the film, by amounts and in cells that can differ between members. An alloy is one ordered arrangement. A stack with an electrode of pure Fe, Co or Ni has collinear spin, and any other has no spin, even if it's magnetic. A barrier is the distance from the Fermi level to the film's band edge, extrapolated to its outermost cations along the straight line of the electrostatic potential at its middle's atoms, whose slope is the field. In a polar (001) fluorite that line is fitted with a tail from each face, which falls to 31% a plane, so its field is the one that the middle would have without the faces' distortions. The effective screening length is ε₀ times the barrier's change on switching, over the displacement field's. A cubic electrode on a perovskite starts from one registry in both polarities, and otherwise each polarity has its own lowest interfaces. A change in their bonding can outweigh the imperfect screening, and reverse the sign. The barriers' changes on switching also miss our mark. Eight are a mean of 0.7 eV (130%) from measured ones, which is worse than guessing no change. SrRuO₃'s screening length on BaTiO₃ is 2.1 and 3.4 times two measured ones. An electrode twice as thick moved two stacks' changes by 0.05 eV (14 and 10%). Faces of nearly the same energy can have very different barriers, and the search can miss a lower one. Between HfO₂, Hf₀.₅Zr₀.₅O₂ and ZrO₂ on one electrode, beyond the usual shift between those films, 30% of the barriers differed by over 0.25 eV (14% of their mean), and the worst by 2.5 eV, which can reverse the change on switching. So such a difference may come from the face that was found, and not from the film or electrode."], "members": [{"member": "AlN", "note": "Its cell has 58 Å², with an electrode strained by up to 6%. It has doubts on a distorted electrode and spin.", "r²SCAN+rVV10": -0.043}, {"member": "Al₀.₆₇Sc₀.₃₃N", "note": "Its cell has 28 Å², with an electrode strained by up to 3%. It has doubts on a distorted electrode and spin.", "r²SCAN+rVV10": -0.031}, {"member": "Al₀.₈₆B₀.₁₄N", "note": "Its cell has 56 Å², with an electrode strained by up to 5%. The film is reconstructed at the face that the polarisation points towards, which can move a barrier by several tenths of an eV. It has doubts on spin. ", "r²SCAN+rVV10": -0.009}, {"member": "Al₀.₈₆Sc₀.₁₄N", "note": "Its cell has 61 Å², with an electrode strained by up to 4%. It has doubts on spin.", "r²SCAN+rVV10": -0.033}, {"member": "GaN", "note": "Its cell has 61 Å², with an electrode strained by up to 3%. The film is reconstructed at the face that the polarisation points towards, which can move a barrier by several tenths of an eV. ", "r²SCAN+rVV10": -0.068}, {"member": "Ga₀.₆₇Sc₀.₃₃N", "note": "Its cell has 28 Å², with an electrode strained by up to 1%. The film is reconstructed at the face that the polarisation points towards, which can move a barrier by several tenths of an eV. It has doubts on a rough line-up. "}, {"member": "ZnO", "note": "Its cell has 27 Å², with an electrode strained by up to 4%. The film is reconstructed at the face that the polarisation points towards, which can move a barrier by several tenths of an eV. It has doubts on a distorted electrode. ", "r²SCAN+rVV10": -0.061}, {"member": "Zn₀.₆₇Mg₀.₃₃O", "note": "Its cell has 27 Å², with an electrode strained by up to 3%. The film is reconstructed at the face that the polarisation points towards, which can move a barrier by several tenths of an eV. It has doubts on a distorted electrode and the k-mesh. ", "r²SCAN+rVV10": -0.088}]}, {"quantity": "the field along the polarisation, in MV/cm", "methods_and_checks": ["Each is a shorted, periodic stack at 0 K, relaxed in r²SCAN+rVV10 in VASP from one domain, with interfaces that the learned potential PET-MAD proposed. The other methods are single points on that structure. The electrodes are strained onto the film, by amounts and in cells that can differ between members. An alloy is one ordered arrangement. A stack with an electrode of pure Fe, Co or Ni has collinear spin, and any other has no spin, even if it's magnetic. A barrier is the distance from the Fermi level to the film's band edge, extrapolated to its outermost cations along the straight line of the electrostatic potential at its middle's atoms, whose slope is the field. In a polar (001) fluorite that line is fitted with a tail from each face, which falls to 31% a plane, so its field is the one that the middle would have without the faces' distortions. A cubic electrode on a perovskite starts from one registry in both polarities, and otherwise each polarity has its own lowest interfaces. A change in their bonding can outweigh the imperfect screening, and reverse the sign. The barriers' changes on switching also miss our mark. Eight are a mean of 0.7 eV (130%) from measured ones, which is worse than guessing no change. SrRuO₃'s screening length on BaTiO₃ is 2.1 and 3.4 times two measured ones. An electrode twice as thick moved two stacks' changes by 0.05 eV (14 and 10%). Faces of nearly the same energy can have very different barriers, and the search can miss a lower one. Between HfO₂, Hf₀.₅Zr₀.₅O₂ and ZrO₂ on one electrode, beyond the usual shift between those films, 30% of the barriers differed by over 0.25 eV (14% of their mean), and the worst by 2.5 eV, which can reverse the change on switching. So such a difference may come from the face that was found, and not from the film or electrode."], "members": [{"member": "AlN", "note": "Its cell has 58 Å², with an electrode strained by up to 6%. It has doubts on a distorted electrode and spin.", "r²SCAN+rVV10": 7.81, "PBEsol": 6.98, "LDA": 6.88, "RPBE": 7.23}, {"member": "Al₀.₆₇Sc₀.₃₃N", "note": "Its cell has 28 Å², with an electrode strained by up to 3%. It has doubts on a distorted electrode and spin.", "r²SCAN+rVV10": 4.58, "PBEsol": 3.99, "LDA": 3.84, "RPBE": 4.17}, {"member": "Al₀.₈₆B₀.₁₄N", "note": "Its cell has 56 Å², with an electrode strained by up to 5%. The film is reconstructed at the face that the polarisation points towards, which can move a barrier by several tenths of an eV. It has doubts on spin. ", "r²SCAN+rVV10": 1.61, "PBEsol": 1.22, "LDA": 1.04, "RPBE": 1.36}, {"member": "Al₀.₈₆Sc₀.₁₄N", "note": "Its cell has 61 Å², with an electrode strained by up to 4%. It has doubts on spin.", "r²SCAN+rVV10": 5.52, "PBEsol": 4.8, "LDA": 4.68, "RPBE": 5.05}, {"member": "GaN", "note": "Its cell has 61 Å², with an electrode strained by up to 3%. The film is reconstructed at the face that the polarisation points towards, which can move a barrier by several tenths of an eV. ", "r²SCAN+rVV10": 12.22, "PBEsol": 10.95, "LDA": 11.03, "RPBE": 11.25}, {"member": "Ga₀.₆₇Sc₀.₃₃N", "note": "Its cell has 28 Å², with an electrode strained by up to 1%. The film is reconstructed at the face that the polarisation points towards, which can move a barrier by several tenths of an eV. It has doubts on a rough line-up. "}, {"member": "ZnO", "note": "Its cell has 27 Å², with an electrode strained by up to 4%. The film is reconstructed at the face that the polarisation points towards, which can move a barrier by several tenths of an eV. It has doubts on a distorted electrode. ", "r²SCAN+rVV10": 7.1, "PBEsol": 5.33, "LDA": 5.32, "RPBE": 5.9}, {"member": "Zn₀.₆₇Mg₀.₃₃O", "note": "Its cell has 27 Å², with an electrode strained by up to 3%. The film is reconstructed at the face that the polarisation points towards, which can move a barrier by several tenths of an eV. It has doubts on a distorted electrode and the k-mesh. ", "r²SCAN+rVV10": 10.01, "PBEsol": 7.43, "LDA": 7.3, "RPBE": 8.37}]}]}